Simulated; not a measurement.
{"formula": "Bi2W2O9", "space_group": "Pbcn", "property": "Raman spectrum", "method": {"name": "harmonic modes at Γ, from force constants, Born charges and Raman tensors by perturbation theory in r²SCAN, with Placzek's formula for a powder's areas at 532 nm and 300 K, off resonance", "program": "The DFT code, with our own scripts for the modes, their symmetries and their areas", "known_error": "In our tests on 40 insulators, half of 110 measured Raman lines were met within 1.4%, and nine in ten within 7%; the line of largest area was the one that is measured strongest in 8 of 10 crystals (whose spectra we took from memory), and no efficiency was set against a measured one."}, "notes": ["Strongest means of largest area. Widths aren't calculated, and a narrow line may stand taller.", "Only a few kinds of bond are examined in naming a mode's motion, so it may also stretch others.", "The vibrations are calculated without spin–orbit coupling, which can shift them with such heavy atoms."], "caution": "Some of these results are doubtful; see the notes after them.", "values": {"lines_allowed_by_symmetry": 78, "strongest_line_cm-1": 798, "strongest_line_percent_of_area": 28, "strongest_line_efficiency_1e-9_per_cm_per_sr": 1700, "total_efficiency_1e-9_per_cm_per_sr": 6000, "lines": [{"frequency_cm-1": 28, "symmetry": "B3g", "area_percent_of_strongest": null, "kinetic_energy_and_motion": "Bi 84%"}, {"frequency_cm-1": 28, "symmetry": "Ag", "area_percent_of_strongest": null, "kinetic_energy_and_motion": "Bi 80%"}, {"frequency_cm-1": 48, "symmetry": "B2g", "area_percent_of_strongest": null, "kinetic_energy_and_motion": "Bi 49%, W 37%"}, {"frequency_cm-1": 52, "symmetry": "B1g", "area_percent_of_strongest": "<1", "kinetic_energy_and_motion": "Bi 81%, O 18%"}, {"frequency_cm-1": 64, "symmetry": "B3g", "area_percent_of_strongest": "<1", "kinetic_energy_and_motion": "W 61%, Bi 24%"}, {"frequency_cm-1": 66, "symmetry": "Ag", "area_percent_of_strongest": 9, "kinetic_energy_and_motion": "W 57%, Bi 26%, O 18%"}, {"frequency_cm-1": 67, "symmetry": "B1g", "area_percent_of_strongest": 5, "kinetic_energy_and_motion": "W 79%, O 17%"}, {"frequency_cm-1": 71, "symmetry": "B2g", "area_percent_of_strongest": "<1", "kinetic_energy_and_motion": "Bi 72%"}, {"frequency_cm-1": 77, "symmetry": "B3g", "area_percent_of_strongest": "<1", "kinetic_energy_and_motion": "Bi 57%, O 33%"}, {"frequency_cm-1": 79, "symmetry": "B1g", "area_percent_of_strongest": 4, "kinetic_energy_and_motion": "Bi 95%"}, {"frequency_cm-1": 85, "symmetry": "B2g", "area_percent_of_strongest": 2, "kinetic_energy_and_motion": "Bi 52%, O 27%, W 21%"}, {"frequency_cm-1": 86, "symmetry": "Ag", "area_percent_of_strongest": "<1", "kinetic_energy_and_motion": "O 60%, Bi 28%"}, {"frequency_cm-1": 96, "symmetry": "Ag", "area_percent_of_strongest": 2, "kinetic_energy_and_motion": "Bi 62%, O 27%"}, {"frequency_cm-1": 97, "symmetry": "B2g", "area_percent_of_strongest": "<1", "kinetic_energy_and_motion": "O 62%, W 22%, Bi 16%"}, {"frequency_cm-1": 104, "symmetry": "B1g", "area_percent_of_strongest": "<1", "kinetic_energy_and_motion": "Bi 76%, O 21%"}, {"frequency_cm-1": 109, "symmetry": "B3g", "area_percent_of_strongest": 8, "kinetic_energy_and_motion": "O 67%, Bi 24%"}, {"frequency_cm-1": 113, "symmetry": "B1g", "area_percent_of_strongest": "<1", "kinetic_energy_and_motion": "O 58%, Bi 33%"}, {"frequency_cm-1": 137, "symmetry": "B3g", "area_percent_of_strongest": "<1", "kinetic_energy_and_motion": "W 76%"}, {"frequency_cm-1": 139, "symmetry": "Ag", "area_percent_of_strongest": 3, "kinetic_energy_and_motion": "O 55%, Bi 25%, W 20%"}, {"frequency_cm-1": 142, "symmetry": "B1g", "area_percent_of_strongest": "<1", "kinetic_energy_and_motion": "W 79%, O 16%"}, {"frequency_cm-1": 144, "symmetry": "B2g", "area_percent_of_strongest": "<1", "kinetic_energy_and_motion": "O 75%, W 23%"}, {"frequency_cm-1": 150, "symmetry": "Ag", "area_percent_of_strongest": 5, "kinetic_energy_and_motion": "O 52%, Bi 41%"}, {"frequency_cm-1": 158, "symmetry": "B2g", "area_percent_of_strongest": "<1", "kinetic_energy_and_motion": "Bi 88%"}, {"frequency_cm-1": 164, "symmetry": "B3g", "area_percent_of_strongest": "<1", "kinetic_energy_and_motion": "Bi 87%"}, {"frequency_cm-1": 183, "symmetry": "Ag", "area_percent_of_strongest": "<1", "kinetic_energy_and_motion": "W 70%, O 29%"}, {"frequency_cm-1": 184, "symmetry": "B2g", "area_percent_of_strongest": "<1", "kinetic_energy_and_motion": "W 68%, O 27%"}, {"frequency_cm-1": 192, "symmetry": "B1g", "area_percent_of_strongest": "<1", "kinetic_energy_and_motion": "W 68%, O 31%"}, {"frequency_cm-1": 193, "symmetry": "B3g", "area_percent_of_strongest": 1, "kinetic_energy_and_motion": "W 68%, O 31%"}, {"frequency_cm-1": 203, "symmetry": "Ag", "area_percent_of_strongest": 2, "kinetic_energy_and_motion": "O 59%, W 40%"}, {"frequency_cm-1": 205, "symmetry": "B2g", "area_percent_of_strongest": "<1", "kinetic_energy_and_motion": "O 55%, W 42%"}, {"frequency_cm-1": 215, "symmetry": "Ag", "area_percent_of_strongest": 18, "kinetic_energy_and_motion": "O 65%, Bi 31%"}, {"frequency_cm-1": 239, "symmetry": "B3g", "area_percent_of_strongest": 6, "kinetic_energy_and_motion": "O 89%"}, {"frequency_cm-1": 260, "symmetry": "B2g", "area_percent_of_strongest": "<1", "kinetic_energy_and_motion": "O 93%"}, {"frequency_cm-1": 267, "symmetry": "B1g", "area_percent_of_strongest": 3, "kinetic_energy_and_motion": "O 87%"}, {"frequency_cm-1": 272, "symmetry": "Ag", "area_percent_of_strongest": 15, "kinetic_energy_and_motion": "O 93%"}, {"frequency_cm-1": 273, "symmetry": "B3g", "area_percent_of_strongest": 4, "kinetic_energy_and_motion": "O 91%"}, {"frequency_cm-1": 298, "symmetry": "B2g", "area_percent_of_strongest": 2, "kinetic_energy_and_motion": "O 97%"}, {"frequency_cm-1": 299, "symmetry": "B1g", "area_percent_of_strongest": 2, "kinetic_energy_and_motion": "O 92%"}, {"frequency_cm-1": 305, "symmetry": "B3g", "area_percent_of_strongest": "<1", "kinetic_energy_and_motion": "O 85%"}, {"frequency_cm-1": 307, "symmetry": "Ag", "area_percent_of_strongest": 5, "kinetic_energy_and_motion": "O 88%"}, {"frequency_cm-1": 310, "symmetry": "B1g", "area_percent_of_strongest": 5, "kinetic_energy_and_motion": "O 85%, W 15%"}, {"frequency_cm-1": 311, "symmetry": "B3g", "area_percent_of_strongest": 7, "kinetic_energy_and_motion": "O 91%"}, {"frequency_cm-1": 318, "symmetry": "B2g", "area_percent_of_strongest": "<1", "kinetic_energy_and_motion": "O 81%, W 18%"}, {"frequency_cm-1": 321, "symmetry": "Ag", "area_percent_of_strongest": 27, "kinetic_energy_and_motion": "O 90%"}, {"frequency_cm-1": 322, "symmetry": "B1g", "area_percent_of_strongest": 1, "kinetic_energy_and_motion": "O 98%"}, {"frequency_cm-1": 326, "symmetry": "B2g", "area_percent_of_strongest": "<1", "kinetic_energy_and_motion": "O 96%"}, {"frequency_cm-1": 329, "symmetry": "B1g", "area_percent_of_strongest": 6, "kinetic_energy_and_motion": "O 96%"}, {"frequency_cm-1": 329, "symmetry": "B3g", "area_percent_of_strongest": 5, "kinetic_energy_and_motion": "O 96%"}, {"frequency_cm-1": 350, "symmetry": "Ag", "area_percent_of_strongest": "<1", "kinetic_energy_and_motion": "O 97%"}, {"frequency_cm-1": 379, "symmetry": "Ag", "area_percent_of_strongest": 2, "kinetic_energy_and_motion": "O 99%"}, {"frequency_cm-1": 420, "symmetry": "B2g", "area_percent_of_strongest": 1, "kinetic_energy_and_motion": "O 82%, W 18%"}, {"frequency_cm-1": 420, "symmetry": "B1g", "area_percent_of_strongest": 1, "kinetic_energy_and_motion": "O 100%"}, {"frequency_cm-1": 420, "symmetry": "B3g", "area_percent_of_strongest": "<1", "kinetic_energy_and_motion": "O 100%"}, {"frequency_cm-1": 421, "symmetry": "Ag", "area_percent_of_strongest": 1, "kinetic_energy_and_motion": "O 81%, W 19%"}, {"frequency_cm-1": 427, "symmetry": "B3g", "area_percent_of_strongest": 2, "kinetic_energy_and_motion": "O 100%"}, {"frequency_cm-1": 433, "symmetry": "B1g", "area_percent_of_strongest": "<1", "kinetic_energy_and_motion": "O 99%"}, {"frequency_cm-1": 436, "symmetry": "B2g", "area_percent_of_strongest": "<1", "kinetic_energy_and_motion": "O 96%"}, {"frequency_cm-1": 437, "symmetry": "Ag", "area_percent_of_strongest": 2, "kinetic_energy_and_motion": "O 97%"}, {"frequency_cm-1": 439, "symmetry": "B3g", "area_percent_of_strongest": "<1", "kinetic_energy_and_motion": "O 99%"}, {"frequency_cm-1": 450, "symmetry": "B2g", "area_percent_of_strongest": "<1", "kinetic_energy_and_motion": "O 98%"}, {"frequency_cm-1": 465, "symmetry": "B1g", "area_percent_of_strongest": "<1", "kinetic_energy_and_motion": "O 100%"}, {"frequency_cm-1": 524, "symmetry": "B3g", "area_percent_of_strongest": "<1", "kinetic_energy_and_motion": "O 98%"}, {"frequency_cm-1": 541, "symmetry": "B1g", "area_percent_of_strongest": "<1", "kinetic_energy_and_motion": "O 97%"}, {"frequency_cm-1": 590, "symmetry": "B2g", "area_percent_of_strongest": "<1", "kinetic_energy_and_motion": "O 94%"}, {"frequency_cm-1": 594, "symmetry": "B3g", "area_percent_of_strongest": "<1", "kinetic_energy_and_motion": "O 96%; stretches W–O"}, {"frequency_cm-1": 594, "symmetry": "B1g", "area_percent_of_strongest": "<1", "kinetic_energy_and_motion": "O 96%; stretches W–O"}, {"frequency_cm-1": 696, "symmetry": "B3g", "area_percent_of_strongest": 26, "kinetic_energy_and_motion": "O 95%; stretches W–O"}, {"frequency_cm-1": 697, "symmetry": "B1g", "area_percent_of_strongest": "<1", "kinetic_energy_and_motion": "O 95%; stretches W–O"}, {"frequency_cm-1": 736, "symmetry": "B1g", "area_percent_of_strongest": "<1", "kinetic_energy_and_motion": "O 94%; stretches W–O"}, {"frequency_cm-1": 736, "symmetry": "B3g", "area_percent_of_strongest": 9, "kinetic_energy_and_motion": "O 94%; stretches W–O"}, {"frequency_cm-1": 738, "symmetry": "Ag", "area_percent_of_strongest": 38, "kinetic_energy_and_motion": "O 94%; stretches W–O"}, {"frequency_cm-1": 738, "symmetry": "B2g", "area_percent_of_strongest": "<1", "kinetic_energy_and_motion": "O 94%; stretches W–O"}, {"frequency_cm-1": 798, "symmetry": "Ag", "area_percent_of_strongest": 100, "kinetic_energy_and_motion": "O 95%; stretches W–O"}, {"frequency_cm-1": 798, "symmetry": "B2g", "area_percent_of_strongest": "<1", "kinetic_energy_and_motion": "O 95%; stretches W–O"}, {"frequency_cm-1": 853, "symmetry": "Ag", "area_percent_of_strongest": 20, "kinetic_energy_and_motion": "O 91%; stretches W–O"}, {"frequency_cm-1": 853, "symmetry": "B2g", "area_percent_of_strongest": "<1", "kinetic_energy_and_motion": "O 91%; stretches W–O"}, {"frequency_cm-1": 1025, "symmetry": "B3g", "area_percent_of_strongest": "<1", "kinetic_energy_and_motion": "O 99%; stretches W–O"}, {"frequency_cm-1": 1025, "symmetry": "B1g", "area_percent_of_strongest": "<1", "kinetic_energy_and_motion": "O 99%; stretches W–O"}], "optical_modes_by_where_symmetry_allows_them": {"Raman": "19Ag + 20B1g + 19B2g + 20B3g", "infrared": "19B1u + 18B2u + 19B3u", "neither Raman nor infrared": "19Au"}, "mean_electronic_permittivity": 5.58}, "structure": {"cell": {"a": 23.837, "b": 5.437, "c": 5.458}, "sites": [["Bi", "8d", 0.1963, 0.2282, 0.134], ["W", "8d", 0.0764, 0.2543, 0.6666], ["O", "4c", 0, 0.6911, 0.25], ["O", "8d", 0.0655, 0.0423, 0.4256], ["O", "8d", 0.0879, 0.4695, 0.9937], ["O", "8d", 0.1514, 0.1809, 0.7269], ["O", "8d", 0.2498, 0.0121, 0.414]], "relaxed_in": "r²SCAN", "starting_structure": "a measured one from the Crystallography Open Database"}, "ground_state": {"method": "r²SCAN", "program": "dft", "energy_above_hull_meV_per_atom": 0, "magnetic_order": "none"}, "notes_on_the_results": {"notes": ["Its lines under 50 cm⁻¹ aren't counted among the strongest, in the shares or in the efficiencies. They lie close to the laser's own line, and their areas go nearly as the inverse square of an unsure frequency. As calculated, and in percent of the strongest line above 50 cm⁻¹, those areas are 3 at 28, 16 at 28 and 6 at 48 cm⁻¹.", "In the vibration at 798 cm⁻¹, with the largest move of an atom taken as 0.1 Å, the first-order changes of length include −0.01 to +0.11 Å for W–O (1.77 to 1.90 Å long, and changing most at 1.86) and −0.06 to 0.00 Å for Bi–O (2.18 to 2.52 Å long, and changing most at 2.48).", "For the three strongest lines above 50 cm⁻¹, the sites with at least 15% of the kinetic energy are: O4 (67%) and O3 (24%) in the Ag line at 798 cm⁻¹; O3 (57%) and O4 (28%) in the Ag line at 738 cm⁻¹; O2 (35%), O3 (23%) and O4 (18%) in the Ag line at 321 cm⁻¹. An element's sites are numbered in the structure's order.", "With a least direct gap of only 2.87 eV in r²SCAN, the Raman strengths are rough, and in our test a gap of 1.2 eV gave ZnO the wrong strongest line. They grow fast as a gap narrows, so any error in the gap shows in them, and a laser of 2.33 eV that is near the real gap, or above it, gives other strengths, by resonance.", "A separate calculation of its harmonic spectrum, by frozen waves, found no imaginary mode at its own wavevectors.", "The remaining notes are on the crystal's structure and ground state.", "Without spin–orbit coupling, a wide gap in r²SCAN of an oxide of Bi is typically within about 10% of the measured edge of absorption."]}, "run_times": {"this_property": ["r²SCAN DFPT Γ-point phonons, permittivity and Born charges with their ground state (52 atoms, 24 k-points, further k-points of its own for the field's response): 6.8 min on 16 vCPUs (AMD EPYC).", "r²SCAN DFPT Raman tensors and χ⁽²⁾ with their ground state (52 atoms, 25 k-points, further k-points of its own for the field's response): 8.4 min on 16 vCPUs (AMD EPYC).", "Together these used 4.1 vCPU-hours."]}}